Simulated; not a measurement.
{"formula": "C30H18N4O6", "space_group": "P1", "property": "orbital make-up of the electronic states", "method": {"name": "r²SCAN+rVV10, with Löwdin's projections of the states", "program": "our DFT code", "known_error": "In our tests on 61 crystals, our DFT code and VASP agreed within 0.05 eV on a centre and 1 point on a share nine times in ten, but another choice of orbitals often changes a share by 10 to 60% of itself, and typically moves a centre by 0.1 eV, or by 0.3 for an early metal's d and 0.7 for a metal's p."}, "notes": ["Our DFT code projects the states on free atoms' orbitals, made orthogonal by Löwdin's method, and our own script averages over energy, so counts and shares are approximate.", "A shell's centre is the mean energy of the middle 80% of its filled states, over all its element's atoms, and its marks are the means around their 10% and 90% points. Its count includes its share of the bonds, so a formally empty shell has one too.", "Energies are from the valence-band top, and states are counted down to −12 eV. A shell may have gaps between its marks, so its centre is a mean and needn't be a level. Weight in a distant band can pull a mark far out, and the centre too.", "The shares of the highest filled and the lowest empty state are means over any states that are degenerate with them. Those within 0.3 eV can differ, since a flatter band nearby can outweigh that state.", "The rest of the states lies in shells that aren't named, such as most elements' outer s, or in no orbital, as between the atoms."], "caution": "Some of these results are doubtful; see the notes after them.", "values": {"filled_shells": {"C 2p": {"electrons_per_atom": 2.7, "centre_eV": -5.06, "lower_mark_eV": -9.8, "upper_mark_eV": -1.1}, "H 1s": {"electrons_per_atom": 0.7, "centre_eV": -6.03, "lower_mark_eV": -10.1, "upper_mark_eV": -3.1}, "O 2p": {"electrons_per_atom": 4.3, "centre_eV": -4.35, "lower_mark_eV": -9.0, "upper_mark_eV": -1.6}, "N 2p": {"electrons_per_atom": 2.7, "centre_eV": -5.55, "lower_mark_eV": -9.2, "upper_mark_eV": -1.5}}, "shares_within_0.3_eV_of_the_valence_band_top_percent": {"C 2p": 92, "O 2p": 5, "N 2p": 1, "the rest": 1}, "shares_within_0.3_eV_of_the_conduction_band_bottom_percent": {"O 2p": 43, "C 2p": 28, "N 2p": 26, "the rest": 3}, "shares_of_the_highest_filled_state_percent": {"C 2p": 92, "O 2p": 4, "N 2p": 2, "the rest": 2}, "shares_of_the_lowest_empty_state_percent": {"O 2p": 42, "C 2p": 29, "N 2p": 25, "the rest": 3}}, "structure": {"cell": {"a": 7.187, "b": 7.68, "c": 11.658, "alpha": 96.11, "beta": 105.14, "gamma": 107.3}, "sites": [["C", "1a", 0, 0, 0], ["C", "1a", 0.0221, 0.1655, 0.6167], ["C", "1a", 0.104, 0.673, 0.4633], ["C", "1a", 0.1251, 0.1434, 0.2068], ["C", "1a", 0.142, 0.6171, 0.268], ["C", "1a", 0.1689, 0.1699, 0.4519], ["C", "1a", 0.1905, 0.1931, 0.5773], ["C", "1a", 0.2249, 0.7104, 0.3867], ["C", "1a", 0.321, 0.1893, 0.2894], ["C", "1a", 0.342, 0.2035, 0.4106], ["C", "1a", 0.3179, 0.6712, 0.9311], ["C", "1a", 0.3366, 0.5272, 0.9881], ["C", "1a", 0.4288, 0.0057, 0.9276], ["C", "1a", 0.4482, 0.8561, 0.9849], ["C", "1a", 0.488, 0.5622, 0.1007], ["C", "1a", 0.5618, 0.1828, 0.9784], ["C", "1a", 0.6068, 0.891, 0.0969], ["C", "1a", 0.622, 0.7391, 0.153], ["C", "1a", 0.7225, 0.2144, 0.0855], ["C", "1a", 0.7526, 0.0737, 0.1449], ["C", "1a", 0.7983, 0.0851, 0.41], ["C", "1a", 0.7977, 0.7019, 0.8211], ["C", "1a", 0.8015, 0.8749, 0.7939], ["C", "1a", 0.8242, 0.1092, 0.5323], ["C", "1a", 0.8906, 0.6868, 0.9383], ["C", "1a", 0.905, 0.5471, 0.4195], ["C", "1a", 0.9056, 0.0286, 0.8858], ["C", "1a", 0.9444, 0.4857, 0.234], ["C", "1a", 0.949, 0.1082, 0.2408], ["C", "1a", 0.9691, 0.1171, 0.3662], ["H", "1a", 0.0408, 0.1864, 0.7129], ["H", "1a", 0.2253, 0.6387, 0.2028], ["H", "1a", 0.2035, 0.6467, 0.8439], ["H", "1a", 0.2355, 0.3858, 0.9474], ["H", "1a", 0.3431, 0.233, 0.641], ["H", "1a", 0.3101, 0.9769, 0.8417], ["H", "1a", 0.3794, 0.809, 0.4213], ["H", "1a", 0.4526, 0.2172, 0.2564], ["H", "1a", 0.4921, 0.2449, 0.477], ["H", "1a", 0.5005, 0.4484, 0.146], ["H", "1a", 0.5519, 0.2991, 0.9352], ["H", "1a", 0.6465, 0.045, 0.3452], ["H", "1a", 0.6924, 0.0873, 0.5649], ["H", "1a", 0.7417, 0.764, 0.2378], ["H", "1a", 0.7237, 0.8845, 0.7033], ["H", "1a", 0.8085, 0.5219, 0.4779], ["H", "1a", 0.8853, 0.5524, 0.9604], ["H", "1a", 0.9106, 0.1672, 0.8728], ["O", "1a", 0.0738, 0.7326, 0.6536], ["O", "1a", 0.114, 0.1536, 0.0871], ["O", "1a", 0.364, 0.8726, 0.6261], ["O", "1a", 0.6099, 0.5544, 0.6252], ["O", "1a", 0.7177, 0.3893, 0.7498], ["O", "1a", 0.8689, 0.3913, 0.1178], ["N", "1a", 0.1862, 0.7653, 0.5893], ["N", "1a", 0.7017, 0.5381, 0.7259], ["N", "1a", 0.8266, 0.4533, 0.3054], ["N", "1a", 0.9907, 0.8351, 0.0274]], "relaxed_in": "r²SCAN+rVV10", "starting_structure": "a measured one from the Crystallography Open Database"}, "ground_state": {"method": "r²SCAN+rVV10", "program": "our DFT code", "energy_above_hull_meV_per_atom": 361, "magnetic_order": "none"}, "notes_on_the_results": {"notes": ["What a shell has below the lowest energy that is counted, as in the 2s bands of N, O and F, is left out, so its count can be short. That limit may run through a band here, so the marks and centres of H 1s may depend on it.", "The remaining notes are on the crystal's structure and ground state.", "Its volume ends 7% smaller than in the measured structure from which it began. The calculation leaves out thermal and zero-point expansion.", "In our tests on crystals of molecules, so narrow a gap in r²SCAN+rVV10 was typically 25 to 40% narrower than HSE06's, which may itself be too narrow."]}, "run_times": {"this_property": ["Our DFT code, r²SCAN+rVV10 single point with density of states (58 atoms, 48 k-points, 360-point k-mesh for the density of states): 4.0 min on 16 vCPUs (AMD EPYC)."]}}